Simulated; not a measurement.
{"material": "amorphous SiO₂/largely crystalline HfO₂ with an oxide layer of 50% Ge and 50% Tl", "family": "dipole layers between amorphous silica and largely crystalline hafnia", "design": {"dopant": "Tl", "codopant": "Ge", "share": 50}, "added_cations_1e14_per_cm2": {"Ge": 3.63, "Tl": 3.63}, "method": "Learned potentials made this structure. NEP89 quenched the two films, and PET-MAD relaxed them, and then, with every mass set to 25 u, melted the middle of the stack at 5000 K, held it at 3200 K for 4.5 ps, cooled it to 1400 K in 9 ps and then to 100 K, and relaxed it. r²SCAN at 500 eV (PAW, Γ point, dipole correction) then relaxed it for up to 12 steps, towards 0.12 eV/Å. Atoms tagged 0 stayed where the potentials put them, and those tagged 2 moved as one body. The undoped stacks' and crystalline oxides' values were calculated beforehand in the DFT code, with the same PAW files. A threshold shift is the vacuum step of a blank, which is the same stack with a layer of HfO₂, less this stack's.", "check_against_measurements": "This method missed its check: for six elements, differences between mean shifts were 0.32 V off, where 0.25 was allowed and predicting no change gives 0.44. That supports a large change's direction, and not its size. The other quantities are unchecked. No measured shift was compared for Ge. No measured shift was compared for Tl.", "limits": "There is no silicon channel, gate metal or fixed charge, and the layer was put at the interface by hand. The potentials have no explicit long-range electrostatics. PET-MAD's energies favour large dipoles more than r²SCAN's do, so it probably exaggerates differences between layers. The slab's free faces can set its gap. The melt's height is fixed by an assumed volume for each oxide, which the added thickness mostly repeats.", "note": "This is one small glass. Its step scatters from glass to glass by 0.6 to 1.2 V, depending on the layer, so only the mean of many is a prediction. A state's shares are as the DFT code divides it among the atoms, and another division would give other shares.", "zero_of_the_shifts": "The blank only adds HfO₂ to HfO₂, which should shift nothing, yet its vacuum step lies 0.26 ± 0.05 V from that of the stack with no layer, for an unknown cause. So the zero of these shifts is unsure by about that much, and those from the blank were mostly more negative than the measured ones.", "threshold_shift_of_all_cells_V": {"mean": -0.809, "standard_error": 0.084, "cells": 128, "mean_from_the_stack_with_no_layer": -0.544}, "r2SCAN": {"vacuum_step_hafnia_less_silica_eV": 0.586, "slab_gap_eV": 3.352, "highest_filled_state_shares": {"Si": 0.01, "O": 0.59, "Hf": 0.02, "Tl": 0.37, "Ge": 0.01}, "lowest_empty_state_shares": {"Si": 0.37, "O": 0.59, "Hf": 0.0, "Tl": 0.03, "Ge": 0.0}, "threshold_shift_V": -1.207, "largest_force_left_eV_per_angstrom": 0.096, "dopants": {"Ge": {"effective_coordination_number": 4.19, "oxygen_bond_angstrom": 1.773, "share_of_its_oxygens_on_Si": 0.19, "share_of_its_oxygens_on_Hf": 0.69}, "Tl": {"effective_coordination_number": 4.66, "oxygen_bond_angstrom": 2.69, "share_of_its_oxygens_on_Si": 0.47, "share_of_its_oxygens_on_Hf": 0.65}}, "Si_O_Si_bridges": 43, "oxygens_on_one_Si": 9, "O_O_bonds": 0}, "structure_from_the_learned_potentials": {"cell_angstrom": [10.5, 10.5, 30.0], "elements": "Si O O Si Si O O O O Si O O O Si O Si O Si O O O O Si O Si Si Si Si O O Si O O O Si Si Si Si O O O O Si O O O Si O O O O O O O O Si O O O O O O O O O Si O Si O Si O Si O O O Hf O O Hf O Hf Hf Hf O O Hf Hf O Hf O O O Hf O Hf O O O O O Hf Hf O O Hf O Hf O O O O O O Hf Hf O O Hf O O O O O Hf O Hf O O O Hf O Hf O O O Hf Hf O O Hf O O O O Tl O O O Ge Tl Tl Ge O O Ge O Tl O O O Ge O", "tags": "011110101110101011011100011100110011010010000101001111111101111000100001212211212121211222211211112122212211112111122122121122222212211212112121111111111111111111", "positions_angstrom": [[6.169, 8.598, 8.866], [0.617, 0.195, 11.917], [10.021, 3.221, 10.008], [9.794, 10.134, 11.213], [7.929, 3.872, 11.772], [3.147, 6.063, 7.106], [4.027, 5.15, 10.078], [7.966, 6.501, 6.363], [5.438, 8.149, 10.304], [8.879, 7.902, 12.641], [6.889, 9.27, 15.32], [3.481, 0.656, 8.526], [3.738, 1.924, 15.988], [1.668, 5.991, 7.796], [5.567, 8.946, 20.838], [1.436, 3.488, 6.497], [3.998, 9.867, 15.02], [1.353, 1.386, 12.724], [7.749, 8.847, 9.057], [1.924, 3.984, 16.063], [4.984, 1.204, 10.557], [10.382, 7.817, 13.237], [9.06, 3.06, 6.843], [9.16, 4.525, 7.487], [2.323, 1.757, 8.714], [0.198, 3.94, 11.321], [5.214, 4.754, 11.149], [2.614, 5.919, 10.513], [2.502, 4.258, 5.484], [5.231, 5.897, 5.706], [8.926, 7.931, 9.736], [6.785, 4.393, 10.758], [0.892, 1.212, 9.235], [1.892, 6.64, 9.276], [4.727, 7.507, 11.644], [0.823, 5.193, 16.115], [6.396, 6.218, 6.85], [3.856, 8.4, 14.362], [6.425, 4.864, 7.787], [9.197, 1.808, 7.876], [8.587, 7.24, 11.169], [5.918, 7.503, 7.706], [6.14, 3.351, 7.21], [2.119, 2.193, 7.161], [5.834, 2.175, 8.28], [2.897, 2.698, 9.925], [3.899, 4.96, 6.134], [3.151, 7.137, 11.419], [10.445, 3.09, 5.902], [4.702, 3.563, 6.461], [2.326, 8.252, 13.833], [2.924, 1.424, 12.261], [1.446, 4.958, 11.142], [9.322, 4.679, 11.861], [5.424, 6.078, 12.042], [3.833, 2.19, 11.18], [4.585, 3.444, 11.881], [9.027, 0.821, 10.392], [7.493, 2.953, 6.328], [1.111, 6.21, 14.903], [8.734, 9.534, 12.301], [10.13, 8.974, 10.109], [0.017, 5.691, 19.942], [9.209, 6.753, 8.694], [0.376, 6.528, 6.876], [5.028, 0.92, 8.944], [7.758, 7.294, 13.604], [9.854, 1.72, 9.359], [5.696, 10.062, 8.444], [9.309, 6.097, 7.246], [1.32, 4.409, 7.857], [0.916, 7.778, 14.517], [7.326, 10.188, 22.698], [9.354, 7.615, 15.724], [2.072, 2.452, 24.464], [5.576, 3.824, 22.988], [7.864, 5.428, 19.856], [7.673, 2.686, 12.7], [3.828, 6.407, 24.091], [1.951, 8.906, 20.884], [2.076, 3.822, 22.991], [2.474, 0.41, 15.684], [9.075, 9.074, 22.991], [2.086, 3.711, 20.835], [5.579, 5.262, 24.515], [7.445, 3.269, 20.009], [0.357, 7.572, 20.395], [7.325, 7.662, 22.507], [0.328, 6.409, 24.091], [0.323, 7.661, 22.507], [9.076, 7.703, 24.464], [1.816, 0.556, 17.483], [1.927, 10.175, 19.247], [5.578, 0.012, 24.514], [1.902, 5.046, 19.189], [7.836, 1.356, 19.694], [9.214, 3.41, 20.917], [10.474, 0.553, 19.694], [2.073, 7.702, 24.466], [0.358, 3.531, 18.721], [2.075, 9.073, 22.992], [7.328, 6.408, 24.09], [3.821, 7.661, 22.508], [0.946, 8.811, 15.843], [0.326, 1.159, 24.089], [0.326, 10.186, 22.701], [0.417, 2.393, 20.381], [7.985, 3.665, 18.114], [0.776, 8.568, 18.613], [4.89, 1.104, 19.468], [0.322, 2.41, 22.505], [4.201, 7.321, 15.5], [2.195, 6.457, 20.601], [9.35, 5.199, 18.32], [7.031, 7.105, 20.322], [9.076, 0.012, 24.514], [3.82, 2.41, 22.505], [5.001, 6.446, 17.076], [0.328, 4.938, 22.701], [2.077, 0.011, 24.515], [4.804, 4.516, 16.533], [5.573, 2.453, 24.46], [9.132, 7.289, 18.327], [3.978, 7.341, 20.255], [2.079, 5.26, 24.516], [3.826, 1.159, 24.089], [9.073, 2.453, 24.46], [3.826, 4.937, 22.701], [5.574, 7.703, 24.462], [9.076, 3.824, 22.989], [9.794, 4.669, 16.247], [7.327, 1.16, 24.087], [3.825, 10.186, 22.701], [2.263, 1.241, 20.438], [3.55, 6.133, 18.541], [5.576, 9.074, 22.99], [3.843, 2.536, 20.342], [7.322, 2.413, 22.504], [3.782, 9.155, 18.924], [8.661, 10.162, 19.296], [9.077, 5.262, 24.514], [8.991, 8.668, 20.731], [7.327, 4.939, 22.699], [6.854, 6.428, 16.197], [7.288, 4.027, 15.384], [4.788, 8.411, 12.982], [5.79, 7.3, 18.739], [1.271, 1.115, 14.29], [5.311, 9.936, 19.388], [9.907, 2.057, 16.682], [6.611, 0.733, 16.535], [3.464, 3.44, 16.762], [0.952, 5.938, 17.557], [9.257, 9.935, 17.413], [10.099, 8.393, 17.172], [5.556, 3.522, 20.775], [6.391, 0.287, 13.218], [0.667, 2.81, 12.365], [3.236, 3.406, 18.531], [5.442, 6.28, 21.036], [7.634, 7.74, 15.339], [6.777, 9.706, 18.514]]}, "structure_after_r2SCAN": {"cell_angstrom": [10.5, 10.5, 30.0], "elements": "Si O O Si Si O O O O Si O O O Si O Si O Si O O O O Si O Si Si Si Si O O Si O O O Si Si Si Si O O O O Si O O O Si O O O O O O O O Si O O O O O O O O O Si O Si O Si O Si O O O Hf O O Hf O Hf Hf Hf O O Hf Hf O Hf O O O Hf O Hf O O O O O Hf Hf O O Hf O Hf O O O O O O Hf Hf O O Hf O O O O O Hf O Hf O O O Hf O Hf O O O Hf Hf O O Hf O O O O Tl O O O Ge Tl Tl Ge O O Ge O Tl O O O Ge O", "tags": "011110101110101011011100011100110011010010000101001111111101111000100001212211212121211222211211112122212211112111122122121122222212211212112121111111111111111111", "positions_angstrom": [[6.169, 8.598, 8.866], [0.582, 0.206, 11.927], [10.036, 3.239, 9.956], [9.769, 10.14, 11.215], [7.905, 3.945, 11.812], [3.147, 6.063, 7.106], [4.025, 5.194, 10.098], [7.966, 6.501, 6.363], [5.44, 8.148, 10.299], [8.889, 7.921, 12.642], [6.824, 9.297, 15.192], [3.481, 0.656, 8.526], [3.688, 2.163, 15.954], [1.668, 5.991, 7.796], [5.5, 9.269, 20.821], [1.436, 3.488, 6.497], [4.015, 10.065, 14.969], [1.329, 1.413, 12.701], [7.749, 8.847, 9.057], [1.859, 4.194, 16.064], [4.978, 1.231, 10.546], [10.408, 7.949, 13.192], [9.06, 3.06, 6.843], [9.16, 4.525, 7.487], [2.323, 1.757, 8.714], [0.185, 3.963, 11.28], [5.188, 4.802, 11.197], [2.608, 5.953, 10.534], [2.502, 4.258, 5.484], [5.231, 5.897, 5.706], [8.931, 7.938, 9.74], [6.759, 4.465, 10.793], [0.892, 1.212, 9.235], [1.892, 6.64, 9.276], [4.706, 7.56, 11.663], [0.772, 5.422, 16.123], [6.396, 6.218, 6.85], [3.847, 8.58, 14.357], [6.425, 4.864, 7.787], [9.197, 1.808, 7.876], [8.614, 7.24, 11.167], [5.918, 7.503, 7.706], [6.14, 3.351, 7.21], [2.119, 2.193, 7.161], [5.834, 2.175, 8.28], [2.909, 2.727, 9.891], [3.899, 4.96, 6.134], [3.13, 7.193, 11.417], [10.445, 3.09, 5.902], [4.702, 3.563, 6.461], [2.318, 8.436, 13.83], [2.893, 1.432, 12.211], [1.438, 4.984, 11.136], [9.321, 4.709, 11.821], [5.368, 6.122, 12.101], [3.823, 2.215, 11.167], [4.559, 3.469, 11.884], [9.017, 0.832, 10.385], [7.493, 2.953, 6.328], [1.098, 6.394, 14.883], [8.674, 9.54, 12.261], [10.124, 8.996, 10.094], [-0.045, 6.016, 19.912], [9.209, 6.753, 8.694], [0.376, 6.528, 6.876], [5.028, 0.92, 8.944], [7.8, 7.255, 13.599], [9.854, 1.72, 9.359], [5.696, 10.062, 8.444], [9.309, 6.097, 7.246], [1.32, 4.409, 7.857], [0.901, 7.962, 14.522], [7.25, 10.528, 22.691], [9.365, 7.884, 15.64], [1.996, 2.792, 24.457], [5.5, 4.164, 22.982], [7.769, 5.711, 19.832], [7.648, 2.768, 12.746], [3.752, 6.747, 24.084], [1.903, 9.218, 20.87], [2.0, 4.162, 22.984], [2.49, 0.603, 15.673], [8.999, 9.414, 22.984], [2.013, 4.024, 20.825], [5.503, 5.602, 24.508], [7.365, 3.506, 20.032], [0.322, 7.867, 20.427], [7.248, 8.002, 22.5], [0.252, 6.749, 24.084], [0.247, 8.001, 22.5], [9.0, 8.043, 24.457], [1.801, 0.79, 17.444], [1.858, 10.482, 19.246], [5.502, 0.352, 24.507], [1.848, 5.353, 19.184], [7.779, 1.59, 19.78], [9.143, 3.738, 20.894], [10.416, 0.896, 19.617], [1.997, 8.042, 24.459], [0.304, 3.835, 18.714], [1.999, 9.413, 22.986], [7.252, 6.748, 24.083], [3.745, 8.001, 22.501], [0.953, 9.0, 15.846], [0.25, 1.499, 24.082], [0.25, 10.526, 22.694], [0.346, 2.716, 20.386], [7.908, 3.892, 18.126], [0.658, 8.882, 18.635], [4.83, 1.41, 19.474], [0.246, 2.75, 22.498], [4.2, 7.519, 15.504], [2.133, 6.765, 20.6], [9.263, 5.461, 18.328], [6.962, 7.392, 20.336], [9.0, 0.352, 24.508], [3.743, 2.75, 22.498], [4.976, 6.674, 17.11], [0.252, 5.278, 22.694], [2.001, 0.351, 24.508], [4.742, 4.748, 16.557], [5.497, 2.794, 24.453], [9.041, 7.52, 18.193], [3.91, 7.669, 20.256], [2.003, 5.6, 24.509], [3.75, 1.5, 24.082], [8.997, 2.794, 24.453], [3.75, 5.277, 22.694], [5.498, 8.043, 24.456], [9.0, 4.164, 22.982], [9.735, 4.933, 16.254], [7.251, 1.5, 24.08], [3.749, 10.526, 22.694], [2.182, 1.546, 20.426], [3.516, 6.419, 18.551], [5.499, 9.414, 22.983], [3.777, 2.832, 20.35], [7.245, 2.753, 22.497], [3.725, 9.47, 18.9], [8.637, 10.443, 19.267], [9.001, 5.602, 24.508], [8.926, 8.961, 20.692], [7.251, 5.279, 22.692], [6.86, 6.56, 16.266], [7.2, 4.129, 15.531], [4.767, 8.511, 12.96], [5.754, 7.61, 18.734], [1.252, 1.214, 14.272], [5.262, 10.246, 19.361], [9.975, 2.313, 16.699], [6.751, 0.789, 16.422], [3.402, 3.665, 16.764], [0.935, 6.218, 17.528], [9.176, 10.182, 17.347], [10.05, 8.641, 17.143], [5.477, 3.835, 20.767], [6.358, 0.349, 13.189], [0.646, 2.822, 12.302], [3.153, 3.668, 18.523], [5.358, 6.604, 21.041], [7.634, 7.801, 15.314], [6.733, 10.007, 18.491]]}, "run_times": ["melt and quench of 2 cells with the learned potential PET-MAD, 64 runs (162 atoms): 2,270 to 5,699 s each on 4 vCPUs (AMD EPYC, Intel Xeon).", "r²SCAN relaxation, 128 runs (162 atoms): 89 to 699 s each on 16 vCPUs (AMD EPYC, Intel Xeon).", "HSE06 single point, 4 runs (162 atoms): 408 to 1,136 s each on 16 vCPUs (AMD EPYC, Intel Xeon)."]}